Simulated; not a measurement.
{"formula": "RbLa2NbO6", "space_group": "C2/m", "property": "lattice thermal conductivity", "of": {"temperature_K": 600}, "method": {"name": "the phonons' Boltzmann equation with three-phonon, four-phonon and isotope scattering, and wave-like tunnelling between branches, on forces from r²SCAN", "program": "The DFT code, phono3py 4.13 and FourPhonon 1.3, with our own scripts for the force constants", "known_error": "In our test of r²SCAN near 300 K on 7 crystals with such strongly damped phonons, it was typically a factor of 1.4 from the measured value, and mostly too low."}, "notes": ["The crystal is taken as perfectly ordered, and any mixing of its elements on one kind of site, as in a solid solution, would usually lower the conductivity, and greatly if their masses differ widely.", "The conductivity is a mean over directions, for the perfect lattice as it is at 0 K, whether or not that survives to this temperature.", "The force constants were fitted to the forces in 70 randomly displaced supercells, with Born charges found by perturbation theory with r²SCAN.", "The strongest bonds set the cubic forces' share, which says little of a loosely held atom.", "The carriers' medians are weighted by the heat that each mode carries, and that of the free path needn't be the product of the other two. These medians follow whichever modes still carry the heat, so more scattering can raise them.", "Branches are counted from the lowest at each wavevector.", "The phonons' mesh has 270 wavevectors, and a listed mode's share of the heat is that of all its equivalent wavevectors together. The modes nearest Γ also stand for the longer waves that the mesh misses, so their shares, and those of the lowest frequencies, depend on the mesh.", "Tunnelling between branches is in the conductivity, and is left out of the shares of the heat and of the medians.", "An element's sites are numbered in the order in which the structure lists them.", "Wavevectors q are in the reciprocal axes of the conventional cell.", "The remaining notes are on the crystal's structure and ground state.", "In a wide-gap oxide of Ti, V, Nb, Ta, Mo or W, the gap in r²SCAN is typically 0 to 15% below the measured edge of absorption, by our tests."], "caution": "Some of these results are doubtful; see the notes after them.", "structure": {"cell": {"a": 12.926, "b": 5.825, "c": 8.966, "beta": 106.24}, "sites": [["Rb", "4i", 0.1182, 0, 0.4779], ["La", "4i", 0.1303, 0, 0.9306], ["La", "4i", 0.4125, 0, 0.7957], ["Nb", "4i", 0.3411, 0, 0.2928], ["O", "4g", 0, 0.2518, 0], ["O", "4i", 0.3303, 0, 0.4926], ["O", "8j", 0.0513, 0.2728, 0.7149], ["O", "8j", 0.2364, 0.2305, 0.1694]], "relaxed_in": "r²SCAN", "starting_structure": "a guess, made by putting other elements into another crystal's structure, and relaxing or resizing it with learned potentials"}, "values": {"conductivity_W_per_m_K": 2.0, "conductivity_by_axis_W_per_m_K": {"a": 1.9, "b": 2.4, "c": 1.6}, "isotopically_pure_conductivity_W_per_m_K": 2.0, "conductivity_in_100_nm_grains_W_per_m_K": 1.7, "conductivity_by_axis_within_one_100_nm_grain_W_per_m_K": {"a": 1.7, "b": 2.0, "c": 1.4}, "frequency_below_which_heat_is_carried_in_100_nm_grains_cm-1": {"50%": 55, "90%": 329}, "percent_of_heat_by_the_lowest_three_branches_in_100_nm_grains": 68, "lattice_thermal_diffusivity_mm2_per_s": 0.82, "isochoric_heat_capacity_MJ_per_m3_K": 2.42, "heat_carriers": {"median_free_path_nm": 16, "median_speed_km_per_s": 2.6, "median_lifetime_ps": 5.3, "percent_of_heat_capacity_that_carries_half_the_heat": 0.56}, "frequency_below_which_heat_is_carried_cm-1": {"50%": 51, "90%": 236}, "percent_of_heat_by_frequency_cm-1": {"0 to 50": 46, "50 to 100": 37, "100 to 150": 5, "150 to 200": 1, "200 to 250": 1, "250 to 300": 1, "300 to 350": 2, "350 to 400": 1, "400 to 450": 1, "450 to 500": 1, "over 500": 4}, "percent_of_heat_by_branch": {"1": 23, "2": 29, "3": 22, "4": 2, "5": 2, "6": 1, "7 to 60": 20}, "modes_that_carry_the_most_heat": [{"branch": 3, "at": "q = (0, 1/9, 0)", "equivalent_wavevectors": 2, "frequency_cm-1": 37, "speed_km_per_s": 5.8, "lifetime_ps": 15, "percent_of_heat": 4.6}, {"branch": 2, "at": "q = (1/3, 1/9, 0)", "equivalent_wavevectors": 4, "frequency_cm-1": 38, "speed_km_per_s": 3.6, "lifetime_ps": 13, "percent_of_heat": 3.8}, {"branch": 1, "at": "q = (0, 0, 1/5)", "equivalent_wavevectors": 2, "frequency_cm-1": 20, "speed_km_per_s": 2.4, "lifetime_ps": 48, "percent_of_heat": 3.4}, {"branch": 3, "at": "q = (1/3, 0, 0)", "equivalent_wavevectors": 2, "frequency_cm-1": 51, "speed_km_per_s": 5.3, "lifetime_ps": 8.6, "percent_of_heat": 3.4}, {"branch": 3, "at": "q = (0, 1/9, 1/5)", "equivalent_wavevectors": 4, "frequency_cm-1": 51, "speed_km_per_s": 4.9, "lifetime_ps": 5.4, "percent_of_heat": 2.6}, {"branch": 2, "at": "q = (1/3, 1/9, −1/5)", "equivalent_wavevectors": 4, "frequency_cm-1": 40, "speed_km_per_s": 3.4, "lifetime_ps": 9.7, "percent_of_heat": 2.3}, {"branch": 3, "at": "q = (0, 0, 1/5)", "equivalent_wavevectors": 2, "frequency_cm-1": 38, "speed_km_per_s": 4.6, "lifetime_ps": 8.7, "percent_of_heat": 2.2}, {"branch": 3, "at": "q = (1/3, 1/9, 0)", "equivalent_wavevectors": 4, "frequency_cm-1": 56, "speed_km_per_s": 4.8, "lifetime_ps": 4.3, "percent_of_heat": 2.2}], "heat_capacity_weighted_anharmonic_linewidth_percent_of_frequency": 5.5, "cubic_forces_at_classical_thermal_displacements_percent_of_harmonic": 21, "four_phonon_percent_of_heat_carrying_phonons_scattering": 9, "tunnelling_percent_of_conductivity": 27}, "ground_state": {"method": "r²SCAN", "program": "dft", "energy_above_hull_meV_per_atom": 0, "magnetic_order": "none"}, "notes_on_the_results": {"notes": ["The conductivity would be 7% higher without four-phonon scattering, and unchanged in the relaxation-time approximation.", "Our own correction for the longest sound waves, which phono3py's mesh samples poorly, gives 13% of the conductivity.", "The grains' walls are taken to scatter every phonon. The conductivity in grains includes 0.54 W/(m K) of tunnelling, which was calculated again with the walls' scattering added to the modes' widths. The values by axis within one grain include tunnelling.", "Tunnelling isn't calculated again for the mean values without four-phonon scattering and with one isotope of each element, but is held at 0.54 W/(m K).", "By the fitted force constants, the lowest optical mode at Γ is 82 cm⁻¹, moving the atoms mostly along c, with 95% of its kinetic energy on Rb; and the lowest mode of the waves that double the cell, at q = (0, 0, 1/2), is 39 cm⁻¹, moving the atoms mostly along a, with 67% of its kinetic energy on La (38% on La1 and 28% on La2), 16% on O and 14% on Nb. Under 40 cm⁻¹ the fit can be off by tens of cm⁻¹, and can hide a weak instability. A mode can be low because its atoms are heavy, so these shares needn't show which atom is held most loosely.", "At 600 K its phonons are strongly damped. Heat then also shifts their frequencies, which is left out, and can change the value by a third or more.", "A separate calculation of its harmonic spectrum, by frozen waves, found no imaginary mode at its own wavevectors."]}, "run_times": {"this_property": ["Drawing of randomly displaced supercells: 2 s on 4 vCPUs (AMD EPYC).", "r²SCAN single point, 72 runs: from 7 s (80 atoms, 3 k-points) to 42 s (100 atoms, 6 k-points) on 16 vCPUs, summing to 22 min.", "r²SCAN single point, 2 runs (60 atoms, 4 k-points): 18 s each on 4 vCPUs (Intel Xeon).", "r²SCAN DFPT permittivity and Born charges with their ground state (20 atoms, 30 k-points, further k-points of its own for the field's response): 23 s on 16 vCPUs (Intel Xeon).", "phono3py and FourPhonon, phonon Boltzmann transport with three-phonon scattering and randomly sampled four-phonon processes, after a fit of force constants to given forces (20 atoms, 270 three-phonon q-points): 5.9 min on 16 vCPUs (AMD EPYC).", "Together these used 7.6 vCPU-hours."]}}